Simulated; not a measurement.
{"fragment": "H", "formula": "H", "covered_by": "acac*, 3 in the cell, or 1.9 a nm²", "abbreviations": {"acac": "acetylacetonate, C5H7O2"}, "face": "Ir(111)", "about": "Part of a network of reactions for the thermal atomic layer deposition of Ir on itself. The slab was cut from the crystal at rev-vdW-DF2's lattice (a = 3.859 Å), and is 11.1 Å thick, with its lowest 67% of atoms held. In rev-vdW-DF2's tests of this slab with Cl, CO and an adatom, a finer k-mesh than the energies' moved an energy of adsorption by up to 0.02 eV (1.0%), a wider cell (where the site was the same) by 0.05 eV (2.3%), and more held layers by 0.06 eV (2.9%), where the percentages are of those energies' mean size.", "method": "Plane-wave PAW DFT in our DFT code. rev-vdW-DF2 made the structures and vibrations, from starts that learned potentials proposed, and r²SCAN+rVV10, optB88-vdW and RPBE are single points on those structures. optB88-vdW is close kin to rev-vdW-DF2, so their agreement shows little. RPBE has no dispersion, so it binds large fragments too weakly, to the slab and to each other. A star marks what is adsorbed. Energies are electronic, with no zero-point energy unless they say so. PET-MAD ran with D3 dispersion. The slab is Ir150, with its lowest 100 atoms held, in a cell of 1.61 nm² by 30 Å, with a dipole correction. Its k-mesh is 2×2 shifted for structures and 3×3 shifted for energies, which are extrapolated from a Gaussian smearing of 0.2 eV. Each energy had a search for lower electronic states. rev-vdW-DF2's also tested for a magnet, and the other methods have spin only where it found one. In a bond or a structure the slab's atoms are marked (s) and the layer's (l), and z is from the slab's highest atom under the layer alone. Atoms count as bonded within 1.22 times the sum of their covalent radii plus 0.1 Å, and hollows of different stacking aren't told apart. Wavenumbers are with the slab held still, so by the reduced mass the stretch of a bond to one of its atoms is too low, by up to about half where that atom is much the lighter. The layer is held still too, so the stretch of a heavy atom's bond to one of its light atoms can be several times too low. The layer's copies are spectators, and whatever the equation names is added to them. Every structure has that same count, which stay whole on the slab but are arranged anew, and its energy is taken against the layer alone, as its own search arranged it, which needn't be the lowest way. What is added can squeeze the spectators into the rest of a small cell, which can cost more than on a wide face at this coverage. Only a metal atom that is added, bare or in a complex, may bond to spectators, and not if one of its ligands is their like. Any other bond to one counts as another species, and so as another step. Whether such a layer would form, or last at a process's temperature, isn't tested here.", "the_layer_alone_in_rev-vdW-DF2": {"copies_by_their_bonds": {"C to 1 Ir (×2); O to 1 Ir (×2)": 3}}, "known_errors": ["Against 9 binding energies of H, O and small molecules on Ru, Rh and Ir, derived from measurements, the mean absolute error was 0.33 eV (29% of the mean size) in rev-vdW-DF2, 0.49 (43%) in r²SCAN+rVV10, 0.33 (29%) in optB88-vdW and 0.29 (25%) in RPBE. In rev-vdW-DF2, all of them were too strong. RPBE's error is mostly that of NH₃ and two alkanes, which it binds too weakly or not at all. In rev-vdW-DF2, 7 differences between them of over 0.2 eV (0.61 on average) were 25% off, and 100% had the right sign. So rev-vdW-DF2 missed our pass mark (0.2 eV and 25%, with differences under 50% off and 85% right in sign). Trends between faces are barely tested. No measured case had a halogen, a precursor or a large ligand, or was on Mo or a compound.", "That check is of clean faces. Among spectators only two values were checked, water's binding among O on Ru and CO's barrier to burning among O on Rh (with 0.44 of a layer, against the measured 0.5), and the mean absolute error was 0.18 eV (20% of the mean size) in rev-vdW-DF2, 0.33 (37%) in r²SCAN+rVV10, 0.18 (21%) in optB88-vdW and 0.27 (30%) in RPBE. These are too few for a pass.", "A lower arrangement may exist. A fragment that is no step's reactant has seldom had such a start.", "Of 161 random states and tops on covered faces, a search twice as long from another seed found one lower by over 0.1 eV for 29 (18%), by 1.12 eV at most, and only a higher one for 25. It found one for 1 of the 2 that had none.", "In 14 random cases with no spin in the narrower cells, VASP's r²SCAN+rVV10 gave the saddles' heights over their two ends within 0.008 eV of this program's on average (1.0% of their mean size), and 0.04 eV at worst."], "search": "The learned potential PET-MAD relaxed 56 starts, and then 32 changes to the lowest. Another learned potential relaxed the lowest again. DFT relaxed 4 of the proposed structures.", "reaction": "0.5 H2(g) → H*", "its_energy_eV": {"covered": {"rev-vdW-DF2": -0.48, "r²SCAN+rVV10": -0.58, "optB88-vdW": -0.45, "RPBE": -0.36, "range": "0.22 eV, 47% of their mean size (0.13 eV without RPBE)", "signs": "agree"}, "clean": {"rev-vdW-DF2": -0.5, "r²SCAN+rVV10": -0.62, "optB88-vdW": -0.47, "RPBE": -0.37}}, "rise_from_the_clean_face_eV": {"rev-vdW-DF2": 0.02, "r²SCAN+rVV10": 0.04, "optB88-vdW": 0.02, "RPBE": 0.01, "range": "0.03 eV, of values near zero (0.02 eV without RPBE)", "signs": "too near zero to tell"}, "in_rev-vdW-DF2": {"bonded": "H to 1 Ir", "bonded_on_the_clean_face": "H to 1 Ir", "bonds_to_the_slab_Å": {"H1–Ir(s)": [1.6]}, "bader_charge_e": -0.08, "work_function_eV": {"the_layer_alone": 4.07, "with_it": 4.11}, "wavenumbers_cm-1": "445 463 2105", "to_the_nearest_spectators_Å": ["H1–O(l) 2.77", "H1–H(l) 2.91", "H1–O(l) 2.96"], "structure_Å": "H1 0.00 0.00 1.55; Ir(s) 0.02 -0.01 -0.05; O(l) 1.27 2.41 2.03; H(l) 2.66 0.67 2.54; O(l) -1.87 2.27 1.88"}, "notes": ["Some of the clean face's values are from a cell of another width."], "run_times": ["a search for a fragment's layers with the learned potential PET-MAD (276 atoms): 7,503 s on 16 vCPUs (AMD EPYC).", "anneals by molecular dynamics, and relaxations with a learned potential, and not DFT (192 atoms): 112 s on one shared H100.", "relaxations with a learned potential, and not DFT, 2 runs (192 to 193 atoms): 2 to 3 s each on one shared H100.", "rev-vdW-DF2 relaxation of a slab in our DFT code, 8 runs (192 to 193 atoms): 478 to 1,108 s each on 16 vCPUs (AMD EPYC, Intel Xeon).", "a run of our DFT code that needed more memory, 3 runs (192 to 193 atoms): 279 to 340 s each on 16 vCPUs (AMD EPYC).", "rev-vdW-DF2 single point on a slab in our DFT code, with a search for lower electronic states, 3 runs (192 to 193 atoms): 748 to 841 s each on 32 vCPUs (AMD EPYC).", "a search for a fragment's poses with the learned potential PET-MAD (151 atoms): 114 s on 16 vCPUs (AMD EPYC).", "a search for a fragment's poses among spectators with the learned potential PET-MAD (193 atoms): 549 s on 16 vCPUs (AMD EPYC).", "r²SCAN+rVV10 single point on a slab in our DFT code, with a search for lower electronic states, 2 runs (192 to 193 atoms): 886 to 957 s each on 16 vCPUs (AMD EPYC, Intel Xeon).", "optB88-vdW single point on a slab in our DFT code, with a search for lower electronic states, 2 runs (192 to 193 atoms): 366 to 730 s each on 16 vCPUs (AMD EPYC, Intel Xeon).", "RPBE single point on a slab in our DFT code, with a search for lower electronic states, 2 runs (192 to 193 atoms): 275 to 283 s each on 16 vCPUs (AMD EPYC).", "rev-vdW-DF2 single point on a slab in our DFT code, with a search for lower electronic states (192 atoms): 160 s on 16 vCPUs (AMD EPYC).", "rev-vdW-DF2 force constants of an adsorbate by finite differences in our DFT code (193 atoms): 494 s on 16 vCPUs (AMD EPYC)."]}